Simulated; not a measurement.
{"formula": "La4SnBi2Te", "space_group": "I-4m2", "property": "Mössbauer parameters", "of": {"nucleus": "119Sn"}, "method": {"name": "r²SCAN+rVV10", "program": "dft", "known_error": "In our tests its isomer shifts missed 27 measured ones by 0.12 mm/s on average, and its splittings were typically a quarter off, and too large for tin(II)."}, "notes": ["The parameters are for atoms at rest. Velocities are for the γ ray of 23.87 keV. The splitting has the sign of eQVzz, for the excited level's tabulated quadrupole moment Q of −132 mb (Stone, IAEA, INDC(NDS)-0833, 2021).", "The isomer shift is against CaSnO₃ or SnO₂, from the density at the nucleus by a straight line that is fitted to the measured shifts of 27 sites. How well it ranks similar crystals hasn't been tested.", "Spin–orbit coupling is left out, which can move the gradients at and beside Sn, Bi and Te. In our tests it moved some heavy elements' by next to nothing, and Bi's in Bi₂Se₃ by over half."], "values": {"sites": {"Sn": {"isomer_shift_mm_per_s": 2.01, "quadrupole_splitting_mm_per_s": 0.27, "Vzz_1e21_V_per_m2": -3.26, "asymmetry": 0, "Vzz_axis": "along c (towards a neighbouring La)"}}}, "structure": {"cell": {"a": 6.573, "c": 13.15}, "sites": [["La", "4e", 0, 0, 0.2474], ["La", "4f", 0, 0.5, 0.0011], ["Sn", "2a", 0, 0, 0], ["Bi", "2b", 0, 0, 0.5], ["Bi", "2c", 0, 0.5, 0.25], ["Te", "2d", 0, 0.5, 0.75]], "relaxed_in": "r²SCAN+rVV10", "starting_structure": "a calculated one from the Alexandria database"}, "ground_state": {"method": "r²SCAN+rVV10", "program": "dft", "energy_above_hull_meV_per_atom": 12, "magnetic_order": "none"}, "notes_on_the_results": {"notes": ["By Löwdin's projections, Sn's valence shell holds 1.44 s and 3.21 p electrons, of which the p orbital along the axis of Vzz holds 1.10 electrons, and the two across it 1.05 each on average. These counts move charge from anions to cations, so they compare only between sites with like neighbours, and to about 0.03 electron. In our tests an imbalance of under 0.2 electron followed the gradient poorly. In a few test crystals an s electron was worth about +3.6 mm/s of shift, and a p electron −0.4."]}, "run_times": {"this_property": ["r²SCAN+rVV10 single point with electric field gradients, 2 runs (8 atoms): 23 s (800 k-points) and 30 s (1,600 k-points) on 16 vCPUs (AMD EPYC).", "r²SCAN+rVV10 single point (8 atoms, 392 k-points): 42 s on 4 vCPUs (AMD EPYC).", "Together these used 17 vCPU-minutes."]}}